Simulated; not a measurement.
{"material": "amorphous B₀.₆Nb₀.₄O₁.₉ on 4H-SiC", "family": "amorphous insulators on GaN and silicon carbide", "design": {"channel": "4H-SiC", "host": "B", "guest": "Nb", "share": 0.4, "nitrogen": 0}, "what": "one cell of amorphous B₀.₆Nb₀.₄O₁.₉", "formula": "Nb16B24O76", "method": "Quenched from the melt with the learned potential PET-MAD, which also gave the vibrations, and relaxed with its cell in r²SCAN (our DFT code). The gap with vibrations is from one snapshot, so its difference from the gap at rest is noisy. A gap is at Γ. It passes over one filled level for every 20 anions, and up to as many empty ones that are spread over fewer than ten atoms. The optical permittivity is from r²SCAN in VASP.", "check_against_measurements": {"summary": "Barriers for holes were compared with 18 photoemission values from three groups, mostly of simple oxides on GaN. A change of insulator within one group's values was 0.63 eV off, against 1.03 eV for predicting no change, but among the metal oxides alone it was hardly better than predicting no change. Barriers for electrons failed the same check (1.6 eV off, no better than no change), and oxynitrides, the interface's own dipole and the other properties are unchecked.", "properties": {"barrier for holes": {"bar": "missed, with an error in a change of 0.63 eV, where 0.5 was allowed and predicting no change gives 1.03", "least_change_taken_as_resolved": "0.65 eV"}}, "failed": {"barrier for electrons": "an error in a change of 1.63 eV, against a bar of 0.50 and 1.60 for predicting no change"}}, "known_limit": "Against 12 measured cases on GaN and SiC, ten of this method's conduction edges were within about 0.8 eV, as often high as low. MgO's was about 3 eV too low, and that of an oxide of Al and Ti 1.5 eV too high. So a change in the barrier for electrons between insulators was no better than predicting none.", "caveats": ["By our own rule, a cell is partly crystallised if its cations' strongest Bragg peak is over half a perfect crystal's. Glassy ones have 0.15 to 0.4 of it, and some lie between.", "The hybrid's gaps of these glasses can miss those of real films by about 2 eV either way. Silica's is 9.9 eV against a measured 8.9 (Afanas'ev and Stesmans, 2000), and MgO's barriers on GaN are 2.3 eV for holes and 0.1 for electrons, against a measured 1.2 and 2.8 (Supardan and colleagues, 2019)."], "quench_ps": 13.8, "partly_crystallised": false, "density_g_cm3": 2.556, "optical_permittivity_zz": 2.479, "gap_ev": {"r2scan": 3.539, "hse06": 4.626, "dielectric_dependent_pbe0": 6.87, "dielectric_dependent_pbe0_with_vibrations": 6.376}, "cations": {"B": {"anions_around": 3.083, "median_bond_angstrom": 1.37}, "Nb": {"anions_around": 5.188, "median_bond_angstrom": 1.933}}, "largest_force_left_ev_angstrom": 0.199, "structure_from_learned_potential": {"lattice_angstrom": [[12.508, 0.0, 0.0], [0.0, 12.508, 0.0], [0.0, 0.0, 12.508]], "sites_fractional": [["O", 0.0028, 0.4145, 0.3742], ["Nb", 0.0899, 0.3038, 0.3285], ["O", 0.396, 0.82, 0.3524], ["B", 0.9543, 0.3041, 0.784], ["B", 0.7248, 0.6581, 0.9835], ["O", 0.8826, 0.3678, 0.0133], ["O", 0.9026, 0.5884, 0.1477], ["B", 0.6986, 0.3027, 0.371], ["B", 0.043, 0.6268, 0.5868], ["O", 0.1974, 0.726, 0.2277], ["O", 0.4599, 0.3657, 0.3662], ["O", 0.3968, 0.526, 0.197], ["O", 0.0474, 0.6959, 0.8667], ["O", 0.968, 0.3613, 0.6922], ["Nb", 0.1686, 0.8077, 0.0976], ["O", 0.9385, 0.9322, 0.5489], ["O", 0.4711, 0.7503, 0.1919], ["Nb", 0.233, 0.1869, 0.1125], ["O", 0.7702, 0.029, 0.5419], ["O", 0.1124, 0.2383, 0.4553], ["O", 0.6853, 0.3924, 0.4298], ["Nb", 0.7546, 0.5145, 0.4932], ["O", 0.2745, 0.4494, 0.6809], ["B", 0.4564, 0.1582, 0.5443], ["O", 0.5183, 0.0983, 0.6117], ["O", 0.9361, 0.122, 0.9286], ["B", 0.851, 0.1709, 0.8768], ["B", 0.203, 0.6779, 0.4805], ["O", 0.836, 0.5388, 0.3728], ["Nb", 0.2167, 0.1462, 0.5383], ["O", 0.1736, 0.097, 0.6578], ["B", 0.3123, 0.5423, 0.7201], ["Nb", 0.5193, 0.6289, 0.5965], ["O", 0.7989, 0.7231, 0.9342], ["O", 0.4755, 0.6869, 0.4643], ["B", 0.564, 0.0046, 0.583], ["O", 0.7307, 0.6632, 0.514], ["O", 0.3658, 0.117, 0.5022], ["O", 0.97, 0.9908, 0.2746], ["O", 0.9815, 0.2078, 0.2761], ["Nb", 0.8362, 0.0451, 0.021], ["O", 0.112, 0.8476, 0.9579], ["Nb", 0.9199, 0.4743, 0.2526], ["O", 0.6454, 0.6968, 0.0463], ["B", 0.3503, 0.9595, 0.1257], ["O", 0.4604, 0.2821, 0.206], ["B", 0.9889, 0.6544, 0.1655], ["Nb", 0.8536, 0.1283, 0.3002], ["O", 0.956, 0.6878, 0.5639], ["O", 0.2666, 0.2879, 0.588], ["O", 0.737, 0.0406, 0.3544], ["O", 0.2919, 0.3261, 0.0953], ["Nb", 0.3496, 0.3948, 0.2217], ["B", 0.4303, 0.8321, 0.2486], ["O", 0.1751, 0.623, 0.3899], ["O", 0.1966, 0.1899, 0.2489], ["O", 0.3223, 0.0632, 0.0967], ["O", 0.8641, 0.2428, 0.796], ["O", 0.6162, 0.2595, 0.3125], ["B", 0.9528, 0.4542, 0.6412], ["O", 0.4893, 0.2613, 0.5228], ["O", 0.3012, 0.8764, 0.074], ["O", 0.9639, 0.9888, 0.086], ["O", 0.0283, 0.3126, 0.863], ["O", 0.5984, 0.993, 0.4777], ["O", 0.073, 0.8167, 0.3981], ["O", 0.033, 0.5278, 0.634], ["O", 0.6067, 0.5156, 0.5773], ["O", 0.7564, 0.1351, 0.9196], ["B", 0.142, 0.6602, 0.2931], ["B", 0.0291, 0.7991, 0.9076], ["B", 0.8757, 0.0192, 0.5188], ["O", 0.0975, 0.4815, 0.9762], ["O", 0.6139, 0.5064, 0.1445], ["O", 0.7932, 0.2502, 0.3672], ["O", 0.448, 0.6033, 0.9947], ["O", 0.4176, 0.9355, 0.2072], ["O", 0.828, 0.8272, 0.4023], ["B", 0.0174, 0.9695, 0.1767], ["Nb", 0.7234, 0.4331, 0.0647], ["B", 0.3874, 0.7466, 0.4303], ["Nb", 0.0385, 0.9492, 0.4163], ["O", 0.2272, 0.3908, 0.3062], ["O", 0.5841, 0.7382, 0.6738], ["O", 0.8059, 0.3993, 0.2049], ["O", 0.6551, 0.329, 0.0106], ["O", 0.5729, 0.9242, 0.6553], ["O", 0.7793, 0.9091, 0.9839], ["O", 0.1043, 0.2141, 0.0444], ["O", 0.4021, 0.5922, 0.6813], ["O", 0.7362, 0.5503, 0.9652], ["O", 0.7424, 0.8361, 0.6399], ["O", 0.9333, 0.8484, 0.8957], ["B", 0.8346, 0.8244, 0.9385], ["B", 0.3079, 0.3844, 0.5996], ["B", 0.5181, 0.2976, 0.2946], ["Nb", 0.1566, 0.6027, 0.9126], ["O", 0.1194, 0.9318, 0.1763], ["O", 0.1606, 0.0237, 0.4465], ["O", 0.854, 0.4728, 0.5945], ["O", 0.02, 0.7367, 0.1069], ["O", 0.0314, 0.3895, 0.1723], ["O", 0.2212, 0.6698, 0.0189], ["O", 0.296, 0.7343, 0.4887], ["B", 0.4453, 0.3482, 0.4755], ["B", 0.7009, 0.021, 0.4544], ["O", 0.8042, 0.1093, 0.1558], ["O", 0.3864, 0.4225, 0.5292], ["B", 0.6357, 0.8354, 0.656], ["Nb", 0.8359, 0.778, 0.5307], ["Nb", 0.0234, 0.35, 0.0125], ["Nb", 0.5201, 0.6263, 0.1086], ["O", 0.2587, 0.5865, 0.8043], ["O", 0.0453, 0.6161, 0.2558], ["O", 0.1448, 0.6642, 0.5721], ["O", 0.9245, 0.083, 0.4449]]}, "structure_after_r2scan": {"lattice_angstrom": [[12.414, -0.071, 0.425], [-0.071, 12.178, 0.457], [0.425, 0.457, 12.76]], "sites_fractional": [["O", 0.9957, 0.402, 0.3387], ["Nb", 0.0891, 0.2926, 0.2956], ["O", 0.3696, 0.8359, 0.3331], ["B", 0.9074, 0.3001, 0.7897], ["B", 0.7339, 0.6835, 0.9772], ["O", 0.887, 0.4161, 0.9952], ["O", 0.9132, 0.595, 0.1195], ["B", 0.6935, 0.2875, 0.3792], ["B", 0.0367, 0.6025, 0.5937], ["O", 0.2115, 0.7163, 0.1977], ["O", 0.436, 0.3407, 0.3748], ["O", 0.4048, 0.5358, 0.1947], ["O", 0.0606, 0.72, 0.8564], ["O", 0.8882, 0.3468, 0.6928], ["Nb", 0.1953, 0.8114, 0.0707], ["O", 0.9692, 0.9129, 0.5757], ["O", 0.4785, 0.7657, 0.194], ["Nb", 0.2515, 0.2038, 0.0719], ["O", 0.837, 0.056, 0.6182], ["O", 0.1316, 0.2288, 0.4227], ["O", 0.6901, 0.3847, 0.423], ["Nb", 0.76, 0.518, 0.4577], ["O", 0.2462, 0.439, 0.6838], ["B", 0.3878, 0.1241, 0.5935], ["O", 0.4611, 0.0693, 0.6493], ["O", 0.9091, 0.1975, 0.0072], ["B", 0.8281, 0.1848, 0.9376], ["B", 0.1799, 0.6812, 0.453], ["O", 0.833, 0.5432, 0.3313], ["Nb", 0.1498, 0.1424, 0.5536], ["O", 0.0264, 0.0905, 0.6295], ["B", 0.3016, 0.5327, 0.6975], ["Nb", 0.5099, 0.639, 0.5643], ["O", 0.8158, 0.7513, 0.9293], ["O", 0.4779, 0.7316, 0.4489], ["B", 0.5595, 0.021, 0.637], ["O", 0.7662, 0.6711, 0.4952], ["O", 0.2815, 0.0976, 0.6134], ["O", 0.0216, 0.975, 0.2886], ["O", 0.9754, 0.1891, 0.2814], ["Nb", 0.8541, 0.0406, 0.0833], ["O", 0.1434, 0.8657, 0.9365], ["Nb", 0.922, 0.4645, 0.2167], ["O", 0.6576, 0.7209, 0.0458], ["B", 0.3656, 0.973, 0.095], ["O", 0.4809, 0.2901, 0.2106], ["B", 0.0022, 0.6575, 0.1383], ["Nb", 0.8594, 0.1006, 0.3496], ["O", 0.9571, 0.681, 0.5961], ["O", 0.1772, 0.2847, 0.6097], ["O", 0.7584, 0.0294, 0.4563], ["O", 0.3252, 0.341, 0.0762], ["Nb", 0.3622, 0.396, 0.2067], ["B", 0.4242, 0.8489, 0.2357], ["O", 0.1571, 0.6194, 0.3651], ["O", 0.1854, 0.19, 0.2011], ["O", 0.3402, 0.0781, 0.0571], ["O", 0.8268, 0.2342, 0.8396], ["O", 0.6054, 0.2424, 0.3389], ["B", 0.9227, 0.4378, 0.6326], ["O", 0.4203, 0.2038, 0.5141], ["O", 0.3309, 0.8839, 0.0449], ["O", 0.0019, 0.0317, 0.1085], ["O", 0.0003, 0.3181, 0.8373], ["O", 0.6495, 0.0784, 0.6043], ["O", 0.126, 0.7914, 0.4373], ["O", 0.0099, 0.501, 0.6474], ["O", 0.6015, 0.5391, 0.5152], ["O", 0.761, 0.0993, 0.9769], ["B", 0.1472, 0.6468, 0.2635], ["B", 0.0533, 0.8235, 0.8987], ["B", 0.9412, 0.0325, 0.577], ["O", 0.1047, 0.4775, 0.9433], ["O", 0.6127, 0.5148, 0.1329], ["O", 0.7882, 0.2316, 0.3738], ["O", 0.4574, 0.6398, 0.9961], ["O", 0.4174, 0.9536, 0.1844], ["O", 0.9048, 0.836, 0.4114], ["B", 0.0589, 0.979, 0.1852], ["Nb", 0.7249, 0.4486, 0.0499], ["B", 0.3751, 0.7559, 0.412], ["Nb", 0.0546, 0.9196, 0.4322], ["O", 0.2256, 0.3861, 0.2737], ["O", 0.588, 0.7229, 0.6494], ["O", 0.799, 0.396, 0.1866], ["O", 0.6669, 0.3403, 0.9959], ["O", 0.5584, 0.909, 0.6616], ["O", 0.8319, 0.8971, 0.0454], ["O", 0.1414, 0.237, 0.9889], ["O", 0.3978, 0.5629, 0.6436], ["O", 0.734, 0.5765, 0.9507], ["O", 0.738, 0.8471, 0.6193], ["O", 0.9594, 0.88, 0.9033], ["B", 0.8668, 0.84, 0.9594], ["B", 0.2514, 0.3663, 0.6068], ["B", 0.5125, 0.2868, 0.3093], ["Nb", 0.1628, 0.6118, 0.8887], ["O", 0.1524, 0.9313, 0.1538], ["O", 0.164, 0.0136, 0.4689], ["O", 0.8601, 0.4661, 0.5487], ["O", 0.0351, 0.7526, 0.0889], ["O", 0.0279, 0.3685, 0.1445], ["O", 0.2284, 0.6689, 0.9922], ["O", 0.2938, 0.6993, 0.4649], ["B", 0.3949, 0.3063, 0.4763], ["B", 0.7494, 0.0502, 0.5617], ["O", 0.8015, 0.0484, 0.2223], ["O", 0.3341, 0.3788, 0.5283], ["B", 0.6313, 0.8294, 0.6444], ["Nb", 0.8572, 0.7797, 0.5405], ["Nb", 0.0128, 0.3465, 0.9813], ["Nb", 0.5251, 0.6465, 0.1073], ["O", 0.2636, 0.5981, 0.774], ["O", 0.0565, 0.6012, 0.219], ["O", 0.1361, 0.6212, 0.5497], ["O", 0.9587, 0.0688, 0.4607]]}, "run_times": ["r²SCAN and HSE06 on the channel's crystal in our DFT code (8 atoms): 8 s on 16 vCPUs (Intel Xeon).", "melt, quench and vibrations of the glass with PET-MAD, 6 runs (116 atoms): 2,376 to 4,167 s each on 4 vCPUs (AMD EPYC).", "r²SCAN relaxation of the glass in our DFT code, 6 runs (116 atoms): 283 to 1,138 s each on 16 vCPUs (AMD EPYC, Intel Xeon).", "levels of the glass in our DFT code, once with HSE06 and twice with dielectric-dependent PBE0, 6 runs (116 atoms): 295 to 1,042 s each on 16 vCPUs (AMD EPYC, Intel Xeon).", "melt and quench of the insulator on the channel with PET-MAD, 10 runs (290 atoms): 1,034 to 2,126 s each on 16 vCPUs (AMD EPYC, Intel Xeon).", "r²SCAN relaxation of the stack in our DFT code, 10 runs (386 atoms): 298 to 836 s each on 16 vCPUs (AMD EPYC, Intel Xeon)."]}